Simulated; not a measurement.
{"title": "HF breaking the Si–O back bond of (*O)₂SiF₂, with a second HF as the proton's relay, on amorphous SiO₂ with 4.1 OH per nm² (after 1 HF), at site 3", "sort": "cleavage of a back bond", "process": "chemical etching, by neutral molecules or atoms in a vacuum, with no ions, light or solvent", "equation": "(*O)₂SiF₂ + HF(g) + HF(g) → (*O)SiF₃ + *OH + HF(g)", "notation": "A star marks an atom that is bound to the rest of the solid, a dot a dangling bond, and (g) one molecule or atom in the gas.", "surface": "amorphous SiO₂ with 4.1 OH per nm². On the reacting Si atom, F took the place of OH. The surface had already been through (*O)₃SiF + HF(g) → (*O)₂SiF₂ + *OH. Each earlier step gave the lowest such product that a search found, whatever its barrier. The values are those of this slab's site 3 alone, and a glass's other sites can differ widely, even with the same formula.", "molecules": ["HF, hydrogen fluoride"], "series": [{"series": "A molecule breaks one of a surface atom's bonds (the etchant: HF; the surface: amorphous SiO₂ with 4.1 OH per nm²; the site: 3; the bond: to *O (a back bond); the atom's end groups: F₂; the atom's bonds to the solid: 2; the earlier steps: 1 × HF)", "what_changes": "the proton's relay", "here": "HF"}, {"series": "A molecule breaks one of a surface atom's bonds (the etchant: HF; the proton's relay: HF; the atom's end groups: F₂; the atom's bonds to the solid: 2; the earlier steps: 1 × HF; the kind of bond: one to the solid)", "what_changes": "the surface and its site, and where an atom has unlike bonds the one that breaks", "here": "amorphous SiO₂ with 4.1 OH per nm²; site 3; (*O)₂SiF₂; bond to *O (a back bond)"}, {"series": "A molecule breaks one of a surface atom's bonds (the etchant: HF; the proton's relay: HF; the surface: amorphous SiO₂ with 4.1 OH per nm²; the site: 3; the atom's end groups at first: F; the kind of bond: one to the solid; the earlier steps' gas: HF)", "what_changes": "the number of earlier steps on that atom", "here": "1, (*O)₂SiF₂, bond to *O (a back bond)"}], "method": {"slab": "The slab was cut from a glass that the learned potential PET-MAD-S 1.6 quenched from the melt, and that r²SCAN+rVV10 relaxed to zero stress. Its lower part is held, and the cut bonds there are capped with H or OH. That potential chose which silanols to condense, and annealed the top, and r²SCAN+rVV10 then chose among several forms. For this record DFT relaxed all but the 34 held atoms of the slab's 102 (Si₂₉H₁₂O₅₉F₂), in a periodic cell of 12.05 by 12.04 Å at 91° (1.45 nm²) that is 27.5 Å high.", "dft": "Plane-wave PAW DFT, with a cutoff of 570 eV (around which the plane waves fade out), the Γ point alone, Gaussian smearing of 0.01 eV and a dipole correction. Each gas is one molecule in a box, at the same cutoff. Structures were converged on r²SCAN+rVV10's own forces, to 0.03 eV/Å unless a doubt says otherwise, by our optimiser, in which a learned potential only chooses the next point. Each energy is then a single point with a search for lower electronic states, magnetic ones included. The values in HSE06-D3(BJ), rev-vdW-DF2, RPBE and ωB97M-V are such single points on r²SCAN+rVV10's structures, and not those methods' own minima or saddles. RPBE has no dispersion term, so can put a state that dispersion binds, as it does a large adsorbed molecule, far too high.", "search": "Paths were searched with the potential PET-MAD (PET-MAD-S 1.6, learned from r²SCAN without spin), with D3(BJ) added. From 2 choices of reacting atoms it relaxed 179 poses with the bonds half made, tried to climb from 26 of them to saddles, and drove the bonds from 16 other starts, and found 41 paths, repeats included. 5 of the lowest paths were then tried in DFT. The record gives one that runs downhill from the gas if there is one, and otherwise the lowest, preferring those without side reactions. Each saddle has a negative curvature in DFT, and was followed down on both sides. A lower path, or another reaction altogether, may exist. Any barrier between the gas and the path's start wasn't searched for in DFT. Beside those counts, a second search from 40 new starts, with another learned potential, offered DFT two further paths. The path that is given came from it. The lowest product was also sought by a second search, from new starts. Adsorbed forms were then sought again, by 236 relaxations on PET-MAD, this time also keeping those in which a proton passes to a base. DFT relaxed none of the new forms.", "clusters": "A value “on a cluster” is the slab's in ωB97M-V, plus the named method's less ωB97M-V's on H6F4O2Si2, which is cut from each structure around the reacting atoms, with H on its 4 cut bonds. A gas is its own cluster. Those runs are the DFT code's, all-electron and scalar-relativistic, with the functionals in x2c-TZVPPall with added diffuse functions, and with no counterpoise correction. CCSD(T) is on restricted Hartree–Fock orbitals, with a frozen core and frozen natural orbitals, in x2c-TZVPPall, and MP2 adds the step to x2c-QZVPPall with diffuse functions, without extrapolating. Whatever the cluster leaves out, such as most of a molecule's binding by dispersion, stays the hybrid's. As a test of the cut, the change from r²SCAN+rVV10 to ωB97M-V in the barrier differs by 0.10 eV between cluster and slab, or 8% of that value. The lowest product has a cluster of its own, around its reacting atoms and any other changed bonds, which is cut from the surface before the step too. No test of that cut is given.", "zero_point_terms": "They are harmonic, from the vibrations of 10 atoms at and around the reacting bonds, with all the others held.", "warnings": "The optimiser's points go through the program's interface for dynamics, which can warn of a trajectory's energy whenever the search jumps to an unrelated structure. A real change of electronic state at a given structure shows against its single point, and is then listed as a doubt."}, "known_errors": ["Where 17 saddles from the same search were set against experiments, mostly for small molecules on silicon and metals, r²SCAN+rVV10's energy from the gas was off by 0.38 eV on average (70% of their mean size), and too low in 16. Against seven measured activation energies of eliminations from silanes, halodisilanes and germanes in the gas, r²SCAN+rVV10 with zero-point terms was off by 0.18 eV on average (8%), and missed our mark on the changes between like reactions (0.28 eV off, or about 100% of their mean size). On those molecules ωB97M-V (7%) and CCSD(T) (5%) met our marks. The highest step of one atom's removal didn't predict the measured activation energies of eight whole etches of Si and SiO₂, and missed our mark. Three of those, all by halogens or their atoms, had a stage for which no path to a stable product was found, and the other five were off by 0.8 eV on average (about 80%).", "In a random 44 steps with a whole barrier, a harder search from another seed moved that by a mean 0.04 eV (3%), and lowered no highest saddle by over 0.05 eV, but in two it found only a barrier 0.3 or 0.5 eV (5 or 48%) higher. Of eight with a partial or stray path, it lowered one by 1.05 eV (75% of those barriers' mean). Of 11 with no barrier, it gave a saddle in one. ", "Energies are electronic ones, extrapolated to no smearing, with no zero-point, thermal or entropy terms and no spin–orbit coupling. They hold for this slab and coverage, and the slab's size wasn't varied for this case.", "A lower adsorbed form may still lie nearby. ", "A surface that earlier steps prepared may not be in its lowest form. "], "doubts": ["This is one patch of 1.5 nm² of one glass, whose sites differ from each other and from other patches'. It has strained small rings, and hollows about 5 Å deep."], "reacting_bonds": {"mechanism_searched": "The reacting Si atom gains F, and the O atom from which it parts gains H. The proton goes by way of a second HF, which takes it and gives up one of its own.", "site_and_mechanism": "by a relay", "bonds_to_form": ["Si79–F103", "F105–H104", "O80–H106"], "bonds_to_break": ["F103–H104", "F105–H106", "Si79–O80"]}, "outcome": "One saddle was found on the path.", "values": [{"quantity": "barrier", "definition": "The energy of the saddle less that of the adsorbed complex. The path itself starts 0.40 eV above the latter, and no barrier between those two was calculated.", "eV": {"r²SCAN+rVV10": 1.27, "CCSD(T) on a cluster": 1.51, "HSE06-D3(BJ)": 1.44, "rev-vdW-DF2": 1.32, "RPBE": 1.47, "ωB97M-V": 1.38}, "agreement": "The slab's 4 methods with dispersion span 0.17 eV, or 13% of r²SCAN+rVV10's value.", "zero_point_term_to_add_eV": {"r²SCAN+rVV10": -0.09}}, {"quantity": "saddle's energy from the gas", "definition": "The energy of the saddle less that of the reactants apart. It's negative where the saddle lies below the gas's level.", "eV": {"r²SCAN+rVV10": -0.01, "CCSD(T) on a cluster": 0.44, "HSE06-D3(BJ)": 0.27, "rev-vdW-DF2": 0.13, "RPBE": 0.81, "ωB97M-V": 0.27}, "agreement": "The slab's 4 methods with dispersion lie on both sides of zero, and span 0.28 eV.", "zero_point_term_to_add_eV": {"r²SCAN+rVV10": 0.07}}, {"quantity": "reverse barrier", "definition": "The energy of the saddle less that of the path's end.", "eV": {"r²SCAN+rVV10": 0.94, "CCSD(T) on a cluster": 1.26, "HSE06-D3(BJ)": 1.09, "rev-vdW-DF2": 0.95, "RPBE": 1.37, "ωB97M-V": 1.11}, "agreement": "The slab's 4 methods with dispersion span 0.17 eV, or 18% of r²SCAN+rVV10's value.", "zero_point_term_to_add_eV": {"r²SCAN+rVV10": -0.1}}, {"quantity": "adsorption energy", "definition": "The energy of the adsorbed complex less that of the reactants apart. It's negative where the gas binds, before it reacts. Only places near the reacting sites were searched.", "eV": {"r²SCAN+rVV10": -1.28, "CCSD(T) on a cluster": -1.08, "HSE06-D3(BJ)": -1.17, "rev-vdW-DF2": -1.19, "RPBE": -0.66, "ωB97M-V": -1.11}, "agreement": "The slab's 4 methods with dispersion agree on the sign, and span 0.17 eV, or 13% of r²SCAN+rVV10's value. RPBE, without dispersion, has the same sign as r²SCAN+rVV10.", "zero_point_term_to_add_eV": {"r²SCAN+rVV10": 0.16}}, {"quantity": "reaction energy", "definition": "The energy of the products apart less that of the reactants apart. It's negative where the step releases energy. The surface after was relaxed from this path's end, and may not be in its lowest form.", "eV": {"r²SCAN+rVV10": -0.6, "CCSD(T) on a cluster": -0.51, "HSE06-D3(BJ)": -0.5, "rev-vdW-DF2": -0.5, "RPBE": -0.38, "ωB97M-V": -0.52}, "agreement": "The slab's 4 methods with dispersion agree on the sign, and span 0.10 eV, or 17% of r²SCAN+rVV10's value. RPBE, without dispersion, has the same sign as r²SCAN+rVV10.", "zero_point_term_to_add_eV": {"r²SCAN+rVV10": 0.08}}, {"quantity": "reaction energy to the lowest product found", "definition": "The same equation's energy, to the lowest product of a separate search over sites and conformers, which a learned potential proposed and DFT relaxed. No path to that product was calculated. This case's series take this value. Its route or site: by a relay. In it O70 is bonded to H106 and Si72; Si79 is bonded to F100, F103, F101 and O80; F103 is bonded to Si79; H106 is bonded to O70.", "eV": {"r²SCAN+rVV10": -0.66, "CCSD(T) on a cluster": -0.54, "HSE06-D3(BJ)": -0.56, "rev-vdW-DF2": -0.58, "RPBE": -0.44, "ωB97M-V": -0.58}, "agreement": "The slab's 4 methods with dispersion agree on the sign, and span 0.10 eV, or 15% of r²SCAN+rVV10's value. RPBE, without dispersion, has the same sign as r²SCAN+rVV10."}, {"quantity": "reaction energy before anything leaves", "definition": "The energy of the path's end less that of the reactants apart.", "eV": {"r²SCAN+rVV10": -0.96, "CCSD(T) on a cluster": -0.82, "HSE06-D3(BJ)": -0.82, "rev-vdW-DF2": -0.82, "RPBE": -0.56, "ωB97M-V": -0.84}, "agreement": "The slab's 4 methods with dispersion agree on the sign, and span 0.14 eV, or 15% of r²SCAN+rVV10's value. RPBE, without dispersion, has the same sign as r²SCAN+rVV10.", "zero_point_term_to_add_eV": {"r²SCAN+rVV10": 0.17}}, {"quantity": "desorption energy of what leaves", "definition": "The energy of the products apart less that of the path's end. It includes the surface's relaxation afterwards, and no barrier to it was searched for.", "eV": {"r²SCAN+rVV10": 0.36, "CCSD(T) on a cluster": 0.31, "HSE06-D3(BJ)": 0.32, "rev-vdW-DF2": 0.31, "RPBE": 0.18, "ωB97M-V": 0.32}, "agreement": "The slab's 4 methods with dispersion agree on the sign, and span 0.05 eV, or 14% of r²SCAN+rVV10's value. RPBE, without dispersion, has the same sign as r²SCAN+rVV10.", "zero_point_term_to_add_eV": {"r²SCAN+rVV10": -0.08}}], "rate_constants": {"about": "log₁₀ of rates in s⁻¹ over one saddle at one site, by harmonic transition-state theory. Each takes its method's energies, and r²SCAN+rVV10's quantum vibrations of the atoms that the zero-point terms cover, with those under 50 cm⁻¹ raised to that. The spread is that of the methods with dispersion. It isn't the whole error, since tunnelling, other paths, anharmonic motion and the other atoms' entropy are left out. None is given where a barrier is too low for the theory, or from a molecule that the method binds by under 3kT. They haven't been checked against measurements, and aren't rates of growth or etching.", "tables": [{"of": "From the adsorbed complex over the saddle. The molecule can desorb instead, so this doesn't rank gases by how readily they react.", "rates": [{"celsius": 25, "log10_per_second": {"r²SCAN+rVV10": -8.1, "CCSD(T) on a cluster": -12.3, "HSE06-D3(BJ)": -10.9, "rev-vdW-DF2": -9.0, "RPBE": -11.6, "ωB97M-V": -9.9}, "spread_in_decades": 4.2}, {"celsius": 250, "log10_per_second": {"r²SCAN+rVV10": 0.3, "CCSD(T) on a cluster": -2.1, "HSE06-D3(BJ)": -1.3, "rev-vdW-DF2": -0.2, "RPBE": -1.7, "ωB97M-V": -0.7}, "spread_in_decades": 2.4}, {"celsius": 600, "log10_per_second": {"r²SCAN+rVV10": 4.8, "CCSD(T) on a cluster": 3.3, "HSE06-D3(BJ)": 3.8, "rev-vdW-DF2": 4.5, "RPBE": 3.6, "ωB97M-V": 4.1}, "spread_in_decades": 1.5}]}, {"of": "Backwards from the path's end over the saddle. The molecule can desorb instead, so this doesn't rank gases by how readily they react.", "rates": [{"celsius": 25, "log10_per_second": {"r²SCAN+rVV10": -2.7, "CCSD(T) on a cluster": -8.0, "HSE06-D3(BJ)": -5.1, "rev-vdW-DF2": -2.7, "RPBE": -9.8, "ωB97M-V": -5.5}, "spread_in_decades": 5.3}, {"celsius": 250, "log10_per_second": {"r²SCAN+rVV10": 3.1, "CCSD(T) on a cluster": 0.1, "HSE06-D3(BJ)": 1.7, "rev-vdW-DF2": 3.1, "RPBE": null, "ωB97M-V": 1.5}, "spread_in_decades": 3.0}, {"celsius": 600, "log10_per_second": {"r²SCAN+rVV10": 6.1, "CCSD(T) on a cluster": 4.3, "HSE06-D3(BJ)": 5.3, "rev-vdW-DF2": 6.1, "RPBE": null, "ωB97M-V": 5.2}, "spread_in_decades": 1.8}]}]}, "states": {"about": "All of these are r²SCAN+rVV10's, unless a key names another method. An atom's number is its place in the cell, and a bonded neighbour is any atom within about 1.3 times the sum of the covalent radii, which at a saddle can be a mere contact. Energies count from the surface before the step, with any arriving gas far away. An imaginary wavenumber is from DFT's curvature along a direction that the optimiser's model gave, so its size is a lower limit. Stiff vibrations are the harmonic ones above 1300 cm⁻¹, of the atoms around the reacting bonds alone. A slab's gap and edges are those of the whole thin slab at its k-points, surface states and underside included, so they aren't the material's own. Where a molecule has no bound empty level, its LUMO is a state of its box. The dipole is the whole cell's, and is positive where its positive end is on top.", "in_order": [{"state": "the surface before the step", "is": "a minimum", "lengths_Å": {"Si79–O80": 1.61}, "bonded_neighbours_Å": {"Si79": "F101 1.57, F100 1.57, O80 1.61, O70 1.61", "O80": "Si79 1.61, Si75 1.62"}, "bader_charges_e": {"Si79": 3.38, "O80": -1.67}, "gap_eV": {"r²SCAN+rVV10": 6.26, "HSE06-D3(BJ)": 7.39}, "band_edges_from_the_vacuum_eV": {"r²SCAN+rVV10": {"highest_filled": -8.37, "lowest_empty": -2.11}, "HSE06-D3(BJ)": {"highest_filled": -9.3, "lowest_empty": -1.92}}, "dipole_e_Å": -0.67, "angles_deg": {"Si79–O80–Si75": 134}}, {"state": "the first arriving gas", "is": "a molecule of HF", "lengths_Å": {"F103–H104": 0.92}, "stiff_vibrations_per_cm": [4095], "bonded_neighbours_Å": {"F103": "H104 0.92", "H104": "F103 0.92"}, "bader_charges_e": {"F103": -0.72, "H104": 0.72}, "homo_lumo_gap_eV": {"r²SCAN+rVV10": 9.73, "HSE06-D3(BJ)": 10.74}}, {"state": "the second arriving gas", "is": "a molecule of HF", "lengths_Å": {"F105–H106": 0.92}, "stiff_vibrations_per_cm": [4095], "bonded_neighbours_Å": {"F105": "H106 0.92", "H106": "F105 0.92"}, "bader_charges_e": {"F105": -0.72, "H106": 0.72}, "homo_lumo_gap_eV": {"r²SCAN+rVV10": 9.73, "HSE06-D3(BJ)": 10.74}}, {"state": "the adsorbed complex", "is": "a minimum off the path, the lowest that was found with the gas whole, which may lie at another site", "energy_eV": -1.28, "lengths_Å": {"F105–H104": 1.49, "F103–H104": 0.96, "F105–H106": 0.98, "H106–O90": 1.48, "F103–H95": 1.69}, "stiff_vibrations_per_cm": [2884, 3302], "bonded_neighbours_Å": {"O90": "H91 0.96, Si69 1.65", "H95": "O94 0.98", "F103": "H104 0.96", "H104": "F103 0.96", "F105": "H106 0.98", "H106": "F105 0.98"}, "bader_charges_e": {"O90": -1.44, "H95": 0.66, "F103": -0.77, "H104": 0.75, "F105": -0.76, "H106": 0.74, "sum over the atoms from the gas": -0.04}, "gap_eV": {"r²SCAN+rVV10": 6.27, "HSE06-D3(BJ)": 7.42}, "dipole_e_Å": -0.86}, {"state": "the path's start", "is": "a minimum", "energy_eV": -0.88, "lengths_Å": {"Si79–F103": 4.37, "F105–H104": 1.57, "O80–H106": 1.67, "F103–H104": 0.95, "F105–H106": 0.95, "Si79–O80": 1.64}}, {"state": "the saddle", "is": "a saddle", "energy_eV": -0.01, "lengths_Å": {"Si79–F103": 1.91, "F105–H104": 1.14, "O80–H106": 1.18, "F103–H104": 1.15, "F105–H106": 1.18, "Si79–O80": 1.75}, "angles_deg": {"H104–F103–Si79": 110, "O80–Si79–F103": 83, "F103–H104–F105": 157, "H106–F105–H104": 84, "F105–H106–O80": 162, "Si79–O80–H106": 110}, "imaginary_wavenumber_per_cm": 732, "stiff_vibrations_per_cm": [1410, 1721, 1989], "bonded_neighbours_Å": {"Si79": "F101 1.58, F100 1.61, F103 1.91, O70 1.63, O80 1.75", "O80": "H106 1.18, Si75 1.68, Si79 1.75", "F103": "H104 1.15, Si79 1.91", "H104": "F105 1.14, F103 1.15", "F105": "H104 1.14, H106 1.18", "H106": "O80 1.18, F105 1.18"}, "bader_charges_e": {"Si79": 3.38, "O80": -1.58, "F103": -0.81, "H104": 0.73, "F105": -0.72, "H106": 0.69}, "gap_eV": {"r²SCAN+rVV10": 6.18, "HSE06-D3(BJ)": 7.33}, "dipole_e_Å": -0.74}, {"state": "the path's end", "is": "a minimum", "energy_eV": -0.96, "lengths_Å": {"Si79–F103": 1.59, "F105–H104": 0.93, "O80–H106": 0.97, "F103–H104": 1.78, "F105–H106": 1.84, "Si79–O80": 3.2}, "stiff_vibrations_per_cm": [3696, 3888], "bonded_neighbours_Å": {"Si79": "F100 1.56, F101 1.57, F103 1.59, O70 1.60", "O80": "H106 0.97, Si75 1.61", "F103": "Si79 1.59", "H104": "F105 0.93", "F105": "H104 0.93", "H106": "O80 0.97"}, "bader_charges_e": {"Si79": 3.39, "O80": -1.47, "F103": -0.86, "H104": 0.75, "F105": -0.74, "H106": 0.65}, "gap_eV": {"r²SCAN+rVV10": 6.24, "HSE06-D3(BJ)": 7.36}, "dipole_e_Å": -0.54}, {"state": "the surface after the step", "is": "a minimum", "lengths_Å": {"Si79–F103": 1.57, "O80–H106": 0.96, "Si79–O80": 3.13}, "stiff_vibrations_per_cm": [3892], "bonded_neighbours_Å": {"Si79": "F100 1.56, F103 1.57, F101 1.57, O70 1.60", "O80": "H106 0.96, Si75 1.61", "F103": "Si79 1.57", "H106": "O80 0.96"}, "bader_charges_e": {"Si79": 3.38, "O80": -1.43, "F103": -0.86, "H106": 0.62}, "gap_eV": {"r²SCAN+rVV10": 6.23, "HSE06-D3(BJ)": 7.35}, "band_edges_from_the_vacuum_eV": {"r²SCAN+rVV10": {"highest_filled": -8.13, "lowest_empty": -1.9}, "HSE06-D3(BJ)": {"highest_filled": -9.06, "lowest_empty": -1.71}}, "dipole_e_Å": -0.5}, {"state": "the leaving gas", "is": "a molecule of HF", "lengths_Å": {"F105–H104": 0.92}, "stiff_vibrations_per_cm": [4093], "bonded_neighbours_Å": {"H104": "F105 0.92", "F105": "H104 0.92"}, "bader_charges_e": {"H104": 0.72, "F105": -0.72}, "homo_lumo_gap_eV": {"r²SCAN+rVV10": 9.74, "HSE06-D3(BJ)": 10.74}}]}, "structures": {"about": "Positions in Å of the reacting groups and the atoms that hold them, with the vacuum along +z. The minima and saddles are r²SCAN+rVV10's. The slab is periodic in its plane, so two bonded atoms may be printed a cell apart.", "the path's start": "O70 9.79 7.04 14.92; Si75 12.92 8.46 14.47; Si79 10.46 7.96 16.05; O80 12.08 8.10 15.86; F100 9.82 9.38 16.02; F101 10.26 7.33 17.47; F103 12.12 3.97 15.40; H104 12.50 4.66 15.94; F105 13.01 5.85 16.83; H106 12.74 6.71 16.53", "the saddle": "O70 9.62 7.12 14.91; Si75 12.93 8.51 14.47; Si79 10.42 7.90 16.10; O80 12.12 8.26 15.92; F100 9.99 9.39 15.66; F101 9.90 7.99 17.59; F103 11.06 6.19 16.62; H104 12.09 6.28 17.14; F105 13.09 6.76 17.42; H106 12.75 7.62 16.69", "the path's end": "O70 9.13 7.34 15.02; Si75 12.94 8.47 14.59; Si79 9.05 8.17 16.39; O80 12.23 8.30 16.02; F100 9.56 9.63 16.23; F101 7.58 8.17 16.93; F103 9.88 7.46 17.54; H104 11.40 6.68 18.04; F105 12.31 6.47 18.04; H106 12.57 7.66 16.66"}, "run_times": ["r²SCAN+rVV10 relaxation, with the learned potential PET-MAD choosing the steps, 18 runs (100 to 106 atoms): 42 to 225 s each on 16 vCPUs (AMD EPYC, AMD EPYC 9755, Intel Xeon, Intel Xeon 6975P-C).", "r²SCAN+rVV10 single point, with a search for lower electronic states, 21 runs (100 to 106 atoms): 35 to 263 s each on 16 vCPUs (AMD EPYC, Intel Xeon).", "search for the lowest product with the learned potential PET-MAD and D3(BJ), 3 runs (102 to 106 atoms): 644 to 661 s each on 16 vCPUs (AMD EPYC).", "r²SCAN+rVV10 relaxation of a molecule in the DFT code, with the learned potential PET-MAD choosing the steps, 2 runs (2 atoms): 11 to 45 s each on 8 vCPUs (AMD EPYC, Intel Xeon).", "r²SCAN+rVV10 single point of a molecule in the DFT code, with a search for lower electronic states, 2 runs (2 atoms): 17 to 35 s each on 8 vCPUs (AMD EPYC, Intel Xeon).", "relaxations with the learned potential PET-MAD and D3(BJ) (102 atoms): 401 s on 8 vCPUs (AMD EPYC).", "search for the step's paths with the learned potential PET-MAD and D3(BJ) (106 atoms): 2,061 s on 16 vCPUs (Intel Xeon).", "starts for a second search with the learned potential PET-MAD and D3(BJ) (106 atoms): 422 s on 8 vCPUs (Intel Xeon).", "searches for saddles and their ends with a learned potential, and not DFT (106 atoms): 120 s on one shared H100.", "single points on a second search's paths with the learned potential PET-MAD and D3(BJ) (106 atoms): 173 s on 4 vCPUs (AMD EPYC).", "r²SCAN+rVV10 search for saddles and their ends in the DFT code, with the learned potential PET-MAD choosing the steps (106 atoms): 952 s on 16 vCPUs (Intel Xeon).", "first guesses at the step's saddles with the learned potential PET-MAD and D3(BJ) (104 atoms): 410 s on 16 vCPUs (Intel Xeon).", "relaxations with a learned potential, and not DFT (104 atoms): 60 s on one shared H100.", "checks of the proposed structures with the learned potential PET-MAD and D3(BJ) (104 atoms): 34 s on 8 vCPUs (AMD EPYC).", "rev-vdW-DF2 single point, with a search for lower electronic states, 2 runs (102 to 104 atoms): 50 to 72 s each on 16 vCPUs (Intel Xeon).", "RPBE single point, with a search for lower electronic states, 2 runs (102 to 104 atoms): 20 to 21 s each on 16 vCPUs (AMD EPYC).", "HSE06-D3(BJ) single point, with a search for lower electronic states, 2 runs (102 to 104 atoms): 187 to 224 s each on 16 vCPUs (AMD EPYC).", "ωB97M-V single point, with a search for lower electronic states, 2 runs (102 to 104 atoms): 347 to 450 s each on 16 vCPUs (AMD EPYC).", "rev-vdW-DF2 single point of a molecule in the DFT code, with a search for lower electronic states, 2 runs (2 atoms): 9 to 44 s each on 8 vCPUs (AMD EPYC, Intel Xeon).", "RPBE single point of a molecule in the DFT code, with a search for lower electronic states, 2 runs (2 atoms): 6 to 22 s each on 8 vCPUs (AMD EPYC, Intel Xeon).", "HSE06-D3(BJ) single point of a molecule in the DFT code, with a search for lower electronic states, 2 runs (2 atoms): 12 to 45 s each on 8 vCPUs (AMD EPYC, Intel Xeon).", "ωB97M-V single point of a molecule in the DFT code, with a search for lower electronic states, 2 runs (2 atoms): 30 to 113 s each on 8 vCPUs (AMD EPYC, Intel Xeon).", "rev-vdW-DF2 single points on 4 structures in the DFT code, with a search for lower electronic states (106 atoms): 270 s on 16 vCPUs (AMD EPYC).", "RPBE single points on 4 structures in the DFT code, with a search for lower electronic states (106 atoms): 210 s on 16 vCPUs (AMD EPYC).", "HSE06-D3(BJ) single points on 4 structures in the DFT code, with a search for lower electronic states (106 atoms): 927 s on 16 vCPUs (Intel Xeon).", "ωB97M-V single points on 4 structures in the DFT code, with a search for lower electronic states (106 atoms): 5,651 s on 16 vCPUs (Intel Xeon).", "r²SCAN+rVV10 force constants by finite differences in the DFT code, 5 runs (102 to 106 atoms): 247 to 990 s each on 16 vCPUs (AMD EPYC, Intel Xeon).", "r²SCAN+rVV10 force constants by finite differences in the DFT code, 2 runs (2 atoms): 25 to 108 s each on 8 vCPUs (AMD EPYC, Intel Xeon).", "search for adsorbed complexes with the learned potential PET-MAD and D3(BJ), 2 runs (106 atoms): 749 to 795 s each on 16 vCPUs (AMD EPYC).", "single points of a molecule or a capped cluster in HSE06-D3(BJ), ωB97M-V, r²SCAN+rVV10, in a triple-zeta basis, in the DFT code, 9 runs (2 to 14 atoms): 3 to 29 s each on 8 vCPUs (AMD EPYC, Intel Xeon).", "CCSD(T) of a molecule or a capped cluster in a triple-zeta basis, with MP2 in a quadruple-zeta one, in the DFT code, 7 runs (10 to 14 atoms): 31 to 76 s each on 16 vCPUs (AMD EPYC, Intel Xeon).", "CCSD(T) of a molecule or a capped cluster in a triple-zeta basis, with MP2 in a quadruple-zeta one, in the DFT code, 2 runs (2 atoms): 4 to 10 s each on 8 vCPUs (AMD EPYC, Intel Xeon)."]}